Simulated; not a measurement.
{"formula": "La2Te5", "space_group": "Cmcm", "property": "relaxed structure and formation energy", "method": {"name": "r²SCAN+rVV10", "program": "dft", "known_error": "On layered crystals in our tests, it missed measured formation enthalpies by 0.08 eV per atom and volumes by 1.9% on average. Its competing phases and elements may have used any of our builds. Put on one zero, their energies agreed within 0.13 meV per atom in nine of ten, but about one magnetic run in fifty ended in another state."}, "notes": ["A learned potential took the relaxation's first steps, and DFT finished it. No distortion of lower symmetry was looked for, except any that an order of spins or orbitals brings, so the crystal may be unstable against one.", "The values with spin–orbit coupling rest on a further run, with no atom moved. All the others leave it out.", "The hull is built from a list of measured and predicted phases of these elements, in the same method. Most of those were relaxed by a learned potential and then loosely by DFT, which in a few left the potential's cell as it was.", "The states at the Fermi level are averaged over about 0.1 eV.", "A label such as La1 counts that element's sites, in the structure's order.", "The formation energy is relative to double hcp La and trigonal Te.", "Our list of phases has no other structure of this formula, so none was compared."], "structure": {"cell": {"a": 4.455, "b": 45.091, "c": 4.476}, "sites": [["La", "4c", 0, 0.0979, 0.25], ["La", "4c", 0, 0.3081, 0.25], ["Te", "4c", 0, 0.1734, 0.25], ["Te", "4c", 0, 0.3809, 0.25], ["Te", "4c", 0, 0.5413, 0.25], ["Te", "4c", 0, 0.7501, 0.25], ["Te", "4c", 0, 0.9588, 0.25]], "relaxed_in": "r²SCAN+rVV10", "before_relaxation": {"source": "a calculated one from the Materials Project", "space_group": "Cmcm", "cell": {"a": 4.482, "b": 45.394, "c": 4.478}, "sites": [["La", "4c", 0, 0.098, 0.25], ["La", "4c", 0, 0.3071, 0.25], ["Te", "4c", 0, 0.1735, 0.25], ["Te", "4c", 0, 0.3807, 0.25], ["Te", "4c", 0, 0.5419, 0.25], ["Te", "4c", 0, 0.75, 0.25], ["Te", "4c", 0, 0.9586, 0.25]]}}, "values": {"formation_energy_eV_per_atom": -1.419, "energy_above_hull_meV_per_atom": 0, "cohesive_energy_eV_per_atom": 4.42, "band_gap_eV": 0.0, "states_at_fermi_level_per_eV_per_atom": 0.18, "unenhanced_sommerfeld_coefficient_mJ_per_K2_per_mol_of_atoms": 0.41, "density_g_per_cm3": 6.77, "volume_Å3_per_atom": 32.11, "magnetic_order": "none", "formation_energy_with_spin_orbit_eV_per_atom": -1.416, "band_gap_with_spin_orbit_eV": 0.0, "states_at_fermi_level_with_spin_orbit_per_eV_per_atom": 0.18, "dimensions_of_bonding": 2, "is_polar": false, "nearest_neighbours_Å": {"Te–Te": 3.16, "La–Te": 3.27}, "neighbours": {"La1 and La2": "9 Te at 3.27 to 3.45 Å", "Te1 and Te2": "5 La at 3.27 to 3.40 Å", "Te3 and Te5": "4 Te at 3.16 Å and 2 La at 3.39 to 3.40 Å", "Te4": "4 Te at 3.16 Å and 4 La (2 at 3.44 and 2 at 3.45 Å)"}, "lowest_mixture_of_other_formulas": [{"formula": "LaTe3", "space_group": "Cmcm", "share_of_atoms": 0.571, "formation_energy_eV_per_atom": -1.253, "structure_is_from": "the Materials Project"}, {"formula": "LaTe2", "space_group": "P4bm", "share_of_atoms": 0.429, "formation_energy_eV_per_atom": -1.642, "structure_is_from": "the Materials Project"}], "energy_above_that_mixture_meV_per_atom": 0}, "notes_on_the_results": {"notes": ["Through its 9 Te, La1 shares faces with 4 La, edges with 4 La, and corners with 4 La. Through its 9 Te, La2 shares faces with 4 La, edges with 8 La, and corners with 4 La.", "The strongest bonds, judged by their lengths, form layers, and the shortest contact between those is Te–Te at 4.34 Å.", "The relaxed crystal is itself among the listed phases, one from the Materials Project, and the Materials Project or the COD lists a sample in its space group.", "No lower state came from starting with parallel spins."]}, "run_times": {"relaxation_and_ground_state": ["r²SCAN+rVV10 single point, 4 runs (14 atoms): from 16 s (72 k-points, light settings) to 69 s (25 k-points, spin-polarised) on 4 vCPUs, summing to 2.7 min.", "r²SCAN+rVV10 relaxation (14 atoms, 90 k-points, 9 steps): 84 s on 4 vCPUs (AMD EPYC).", "r²SCAN+rVV10 relaxation (14 atoms, 216 k-points, 6 steps): 19 s on 16 vCPUs (AMD EPYC).", "r²SCAN+rVV10 single point with band energies (14 atoms, 140 k-points, bands at 162 k-points): 85 s on 4 vCPUs (Intel Xeon 6975P-C).", "r²SCAN+rVV10 single point with density of states (14 atoms, 100 k-points, 800-point k-mesh for the density of states): 58 s on 4 vCPUs (Intel Xeon Platinum 8488C).", "r²SCAN+rVV10+SOC single point with density of states (14 atoms, 100 k-points, 800-point k-mesh for the density of states): 5 s on one H100 GPU.", "Together these used 31 vCPU-minutes and 5 s of an H100."]}}